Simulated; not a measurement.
{"formula": "Tl2Mn3O8", "space_group": "C2/m", "property": "magnetic ground state among collinear orders", "method": {"name": "r²SCAN+U (U = 1.7 eV on Mn)", "program": "dft", "known_error": "On oxides and halides with a U in our tests, it told rightly whether a magnet has a net moment or is an antiferromagnet in 158 of 184, missed measured ordered moments by 0.3 μB on average, and gave an order to 10 of 11 that really have none. Its competing phases and elements may have used any of our builds. Put on one zero, their energies agreed within 0.13 meV per atom in nine of ten, but about one magnetic run in fifty ended in another state."}, "notes": ["The moments are spins alone, and a site's is that within a sphere whose radius is about 0.4 of its atom's shortest bond.", "A label such as Mn1 counts that element's sites, in the structure's order.", "The values with spin–orbit coupling rest on a further run, with no atom moved and the spins started along c. All the others leave it out."], "caution": "Some of these results are doubtful; see the notes after them.", "values": {"magnetic_order": "antiferromagnetic", "kind_of_order_is_decided_in_this_method": false, "net_moment_μB_per_formula_unit": 0.0, "site_moments_μB": {"Mn1": [3.31, -3.31], "Mn2": [3.0, -3.0], "O2": [0.07, -0.07], "O3": [0.03, -0.03]}, "with_spin_orbit": {"sizes_of_spin_moments_μB": {"Mn": {"from": 3.0, "to": 3.31}}}, "without_it_on_the_same_k_points": {"sizes_of_spin_moments_μB": {"Mn": {"from": 3.0, "to": 3.31}}}, "list_of_orders": [{"order": "the ground state's order (spins opposed in all of the Mn1–Mn2 pairs at 2.95 Å, none at 5.42 Å and all of the Mn2–Mn2 pairs at 5.42 Å)", "energy_meV_per_magnetic_atom": -14.4}, {"order": "spins opposed in half of the Mn1–Mn2 pairs at 2.95 Å, half at 5.42 Å and all of the Mn2–Mn2 pairs at 5.42 Å", "energy_meV_per_magnetic_atom": -8.6}, {"order": "spins opposed in all of the Mn1–Mn2 pairs at 2.95 Å, all at 5.42 Å and none of the Mn2–Mn2 pairs at 5.42 Å", "energy_meV_per_magnetic_atom": -5.9}, {"order": "parallel spins", "energy_meV_per_magnetic_atom": 0}]}, "structure": {"cell": {"a": 10.849, "b": 6.079, "c": 5.027, "beta": 108.39}, "sites": [["Tl", "4i", 0.2823, 0, 0.8453], ["Mn", "2a", 0, 0, 0], ["Mn", "4h", 0, 0.2514, 0.5], ["O", "4i", 0.0957, 0, 0.3885], ["O", "4i", 0.4075, 0, 0.588], ["O", "8j", 0.1146, 0.2243, 0.8724]], "relaxed_in": "r²SCAN+U (U = 1.7 eV on Mn)", "starting_structure": "a calculated one from the Alexandria database"}, "ground_state": {"method": "r²SCAN+U", "program": "dft", "energy_above_hull_meV_per_atom": 54}, "notes_on_the_results": {"notes": ["By their coarse meshes of k-points, the list's energies can be several meV off.", "Another structure of this formula, one from Alexandria in space group C2/m too, with much the same sites, lies 12 meV per atom below the crystal.", "Spins are opposed in all of the Mn1–Mn2 pairs at 2.94 Å and in none of the Mn2–Mn2 pairs at 3.02 Å. The spins form alternating (1 0 −1) layers, 2.5 Å apart.", "This is the lowest state found from 13 collinear starts. The list's distances and energies, per Mn, are from rougher runs with fewer k-points, on the structure relaxed from parallel spins. With the two compared states relaxed and with the full k-points, this state lies 16.5 meV per Mn below parallel spins. The list leaves out further states, from −2.9 up.", "The electrons with a U may settle in several states, and this is the lowest that a search found in this cell.", "The crystal comes out as a metal with its U, which suits insulators: a U favours moments, and an order of charges or orbitals that would open a gap can be missed."]}}